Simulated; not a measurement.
{"formula": "SrSnS3", "space_group": "Pnma", "property": "point defect", "of": {"defect": "interstitial Sn"}, "method": {"name": "HSE06 supercell at one k-point, with the atoms held where r²SCAN left them after a search in PBEsol, and corrected for its size", "program": "VASP 6.6.1, with our DFT code for the band gap and the permittivities, and pydefect 0.10.1 for the correction"}, "notes": ["Charges from +4 to 0 were calculated, in a supercell of 80 atoms whose images lie 11.4 Å apart. There, at one mean-value k-point, away from Γ, VASP relaxed 20 defect structures with PBEsol, and then, with r²SCAN, the best at each charge that the defect held. A relaxation stops, often at its first step in the second functional, once it is predicted to gain under 4 meV more in the first or 8 meV in the second, and that gain is counted. One that runs out of steps may have up to 50 meV left. The size correction (after Kumagai and Oba) uses a static permittivity of 14 to 20 by axis.", "Each charge's spin was chosen at a k-point that splits degenerate levels, and in PBEsol unless another came close there, so a higher one may be the true one. Only its likeliest places were calculated, so a lower one may have been missed. Only the nearest neighbours are listed, so longer bonds may be left out.", "The remaining notes are on the crystal's structure and ground state.", "The gap in r²SCAN is typically 20 to 30% too narrow, by our tests."], "caution": "Some of these results are doubtful; see the notes after them.", "structure": {"cell": {"a": 8.336, "b": 3.888, "c": 14.179}, "sites": [["Sr", "4c", 0.0754, 0.25, 0.1769], ["Sn", "4c", 0.3278, 0.25, 0.9422], ["S", "4c", 0.2039, 0.25, 0.785], ["S", "4c", 0.3472, 0.25, 0.5047], ["S", "4c", 0.4737, 0.25, 0.1043]], "relaxed_in": "r²SCAN", "starting_structure": "a calculated one from the Materials Project"}, "values": {"host_band_gap_eV": 1.61, "stable_charges": [4, 2, 1, 0], "further_charges_may_be_stable": true, "transition_levels": [{"charges": "+4/+2", "above_valence_band_eV": 0.43, "below_conduction_band_eV": 1.18}, {"charges": "+2/+1", "above_valence_band_eV": null, "below_conduction_band_eV": null}, {"charges": "+1/0", "above_valence_band_eV": null, "below_conduction_band_eV": null}]}, "ground_state": {"method": "r²SCAN", "program": "our DFT code", "energy_above_hull_meV_per_atom": 4, "magnetic_order": "none"}, "notes_on_the_results": {"notes": ["VASP then ran HSE06 on five of the defect's structures and on the perfect cell, with the atoms held. Those are the states that were stable in r²SCAN or might become so, and the hybrid hasn't tested any other charge. The valence-band top is the perfect cell's highest level, moved by r²SCAN's step from its k-point to the true top, and the gap of 1.6 eV is HSE06's by our DFT code. These values leave out spin–orbit coupling, which hardly changes the ground state's gap.", "A carrier that is widely spread in r²SCAN isn't shown to be localised in the hybrid. In so small a cell its exchange with itself and the size correction then make its level too deep, so that isn't settled.", "As the Fermi level rises through the gap, the defect's charge goes from +4 to +2, then +1, then 0. (+4/+2) lies 0.43 eV above the valence-band top and 1.18 eV below the conduction-band bottom. It takes more than one electron at once, but there the charge +3 lies 0.06 eV higher, so near that a negative U isn't shown. (+2/+1) isn't settled, and came out 1.19 eV above the valence-band top and 0.42 eV below the conduction-band bottom. (+1/0) isn't settled, and came out 1.36 eV above the valence-band top and 0.25 eV below the conduction-band bottom. No negative state was found to be stable in the gap.", "Counting from the valence-band top, the study from r²SCAN's energies, in the same gap, has (+4/+3) at 0.35 eV; (+3/+2) at 0.41 eV; (+2/+1) at 1.24 eV; (+1/0) at 1.40 eV.", "At a charge of +2, it has 3 S at 2.45 to 2.52 Å and 1 Sr at 2.97 Å, and one Sr atom has moved 1.4 Å away from it. At a charge of +1, with one unpaired electron and 35% of the atoms' spin on two Sn, it has 4 S at 2.46 to 2.54 Å and 1 Sn at 2.71 Å. At a charge of 0, it has 4 S at 2.49 to 2.54 Å and 1 Sn at 2.72 Å. At a charge of +4, it has 5 S at 2.37 to 2.75 Å, and one Sn atom has moved 0.8 Å away from it.", "No run was made at a negative charge, since the search stops where PBEsol shows no level of the defect's own for more electrons, so such a state isn't ruled out."], "on_the_method": {"known_error": "This sort of defect wasn't checked systematically, but donors' levels deeper than 0.1 eV were 0.3 eV from measured ones on average, and anion vacancies' 0.5 eV."}}, "run_times": {"this_property": ["Our DFT code, r²SCAN single point (20 atoms, 24 k-points): 17 s on 4 vCPUs (AMD EPYC).", "Our DFT code, HSE06 single point with band energies (20 atoms, 32 k-points, bands at 4 k-points): 2.6 min on 32 vCPUs (AMD EPYC).", "Our DFT code, r²SCAN single point with band energies (20 atoms, 42 k-points, bands at 4 k-points): 23 s on 4 vCPUs (AMD EPYC).", "Our DFT code, r²SCAN DFPT Γ-point phonons, permittivity and Born charges with their ground state (20 atoms, 60 k-points, further k-points of its own for the field's response): 1.7 min on 16 vCPUs (AMD EPYC).", "pydefect, finite-size charge corrections, 22 runs: 2 to 4 s each on 4 vCPUs, summing to 54 s.", "Its runs, timed or not, include those on the perfect crystal, and the semilocal search for the defect's structures."]}}